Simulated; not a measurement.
{"molecule": "C3F3", "what": "The cross section and rate for the ionisation of trifluoropropargyl radical by electrons, with its polarisability, in the gas", "formula": "C3F3", "smiles": "F[C](F)C#CF", "about": "Each species is calculated as one molecule in vacuum, in its lowest form found. Molecules are chosen to fill series, and some have never been made.", "series": ["The ions of perfluorinated radicals, in the gas"], "method": {"structure": "The lowest form found of the neutral, a doublet, from starts that the learned potential OrbMol-v2 proposed. It was relaxed in ωB97X-D3(BJ), in PySCF.", "cross_section": "The binary-encounter-Bethe (BEB) model of Kim and Rudd (Phys. Rev. A 50, 3954), a formula with no fitted constant, on the binding and kinetic energies of Hartree–Fock orbitals from PySCF 2.15.1. Those are in def2-TZVP. The level with the largest share (91%) of the orbital that ωB97X-D3(BJ)'s ion lacks is moved to ωB97M-V's vertical ionisation energy, as is any that lies above that, and the others keep Hartree–Fock's energies, which are often too deep. The rates depend strongly on those levels, so they're rougher than the peak. It's the total over all the ions that a collision gives, but leaves out excitation followed by autoionisation. Orbitals of like energies are listed together.", "on_G₀W₀'s_levels": "The same sum, on ωB97X-D3(BJ)'s orbitals in that basis, with their binding energies from PySCF's G₀W₀ (density-fitted, by analytic continuation), and with no level moved. Each estimates a band of the photoelectron spectrum, without spin–orbit coupling, though beyond about 20 eV a real band often breaks up into satellites. Levels that DFT puts deeper than 40 eV only keep DFT's energies, and are marked so. A level's make-up is Löwdin's, in the free atoms' orbitals. Each spin has levels of its own, which only roughly stand for the ion's multiplets.", "dipole_and_polarisability": "ωB97M-V without its VV10 term, in PySCF, with all electrons in x2c-TZVPPall and diffuse functions. The polarisability is the electronic part alone, from the dipole in small static fields."}, "checks_against_measurements": ["On 13 measured peak cross sections of main-group molecules (etchants, CO2 and halides of Si, Ga, Ge and Sn), BEB on Hartree–Fock's levels is off by a mean of 1.54 Å² (20.6%), and it misses the limits that were set beforehand (20% in values, 50% in their differences, and 85% of those with the right sign). Its mean signed error is -9.8%, and its largest is 3.71 Å². Its differences between related molecules are 38% off, and 10 of the 11 that are clearly not zero have the right sign. On those 13, BEB on G₀W₀'s levels is off by 22.7%, and misses the limits too. On 7 more (alcohols, oxides of nitrogen and C2H2), which are too few to judge, the two are off by 12.5% and 20.6%, or 16.1% and 19.5% with a rough value for SiMe4.", "The rates, and the cross sections away from the peak, aren't checked.", "On 240 measured photoelectron bands up to 20 eV, of 50 small closed-shell molecules with no metal (matched in order), G₀W₀ is off by a mean of 0.24 eV (1.6%) and at most 1.0 eV, which passes the limit of 3% that was set beforehand. On 58 measured first bands of closed shells, many with heavy atoms, G₀W₀ is off by a mean of 0.15 eV (1.3%) and at most 0.5 eV, which passes the limit of 3% that was set beforehand. Radicals' aren't checked.", "On 16 measured polarisabilities (of hydrides, halides, three metallocenes and OsO4), ωB97M-V is off by a mean of 0.31 Å³ (3.6%), which passes the limit of 6% that was set beforehand, as do its trends. It had no case like this one, so this counts as unchecked."], "vertical_ionisation_energy_eV": {"ωB97M-V": 9.15, "PBE0-D3(BJ)": 9.31, "r²SCAN-D4": 9.18, "B2GP-PLYP-D3(BJ)": 9.03, "CCSD(T)": 9.13}, "Hartree–Fock_orbitals_[binding_eV,kinetic_eV,electrons]": [[10.9, 55.8, 1, "moved to the ionisation energy"], [12.1, 42.2, 1], [12.3, 39.6, 1], [12.7, 38.6, 1], [14.2, 51.8, 1], [18.6, 90.9, 3], [18.9, 82.0, 2], [19.7, 85.5, 2], [20.0, 80.1, 1], [20.7, 76.9, 3], [22.1, 71.2, 2], [22.2, 77.8, 2], [22.6, 71.5, 1], [23.8, 73.4, 2], [26.2, 67.3, 1], [27.6, 65.4, 1], [30.4, 53.6, 2], [45.3, 104.1, 3], [46.6, 97.6, 3], [309.2, 435.9, 6], [717.4, 1013.4, 6]], "BEB_cross_section_Å²": {"10 eV": 0.0473, "12 eV": 0.164, "15 eV": 0.617, "20 eV": 1.44, "30 eV": 3.49, "50 eV": 5.92, "70 eV": 6.92, "100 eV": 7.31, "200 eV": 6.55, "500 eV": 4.25, "1000 eV": 2.69}, "its_peak": {"eV": 105, "Å²": 7.32}, "BEB_rate_coefficient_for_Maxwellian_electrons_m³_per_s": {"kT = 2 eV": {"value": 1.1e-16, "with_the_methods'_highest_and_lowest_ionisation_energies": [1e-16, 1.1e-16]}, "kT = 3 eV": {"value": 8.6e-16, "with_the_methods'_highest_and_lowest_ionisation_energies": [8.3e-16, 8.9e-16]}, "kT = 5 eV": {"value": 5.9e-15, "with_the_methods'_highest_and_lowest_ionisation_energies": [5.8e-15, 6e-15]}, "kT = 10 eV": {"value": 3.6e-14, "with_the_methods'_highest_and_lowest_ionisation_energies": [3.5e-14, 3.6e-14]}}, "on_G₀W₀'s_levels": {"G₀W₀_levels_[binding_eV,kinetic_eV,electrons,make-up]": [[9.4, 58.5, 1, "64% C 2p, 22% F 2p"], [11.5, 45.8, 3, "76% C 2p"], [12.5, 53.3, 1, "64% C 2p, 27% F 2p"], [16.3, 91.9, 3, "99% F 2p"], [16.8, 86.4, 3, "91% F 2p"], [17.6, 78.0, 2, "84% F 2p"], [18.0, 76.4, 2, "80% F 2p"], [18.5, 68.0, 1, "72% F 2p, 26% C 2p"], [19.1, 66.1, 1, "67% F 2p, 30% C 2p"], [20.3, 76.3, 4, "66% F 2p, 24% C 2p"], [21.5, 76.1, 2, "63% F 2p"], [23.6, 68.9, 1, "31% C 2p, 30% F 2p"], [24.1, 68.2, 1, "32% C 2p, 28% C 2s"], [26.2, 55.1, 2, "63% C 2s, 24% C 2p"], [38.8, 106.3, 2, "81% F 2s"], [39.7, 101.2, 2, "77% F 2s"], [40.5, 94.8, 2, "72% F 2s"], [283.0, 435.5, 6, "99% C 1s", "DFT's"], [675.7, 1012.8, 6, "100% F 1s", "DFT's"]], "BEB_cross_section_Å²": {"10 eV": 0.0327, "12 eV": 0.19, "15 eV": 0.753, "20 eV": 1.88, "30 eV": 4.41, "50 eV": 7.12, "70 eV": 8.17, "100 eV": 8.53, "200 eV": 7.54, "500 eV": 4.85, "1000 eV": 3.05}, "its_peak": {"eV": 100, "Å²": 8.53}, "BEB_rate_coefficient_for_Maxwellian_electrons_m³_per_s": {"kT = 2 eV": 1.2e-16, "kT = 3 eV": 1e-15, "kT = 5 eV": 7.4e-15, "kT = 10 eV": 4.4e-14}, "agreement": "Its first level, at 9.35 eV, is 2% above ωB97M-V's vertical ionisation energy. Its peak is 17% above that on Hartree–Fock's levels, and its rate at kT = 3 eV is 21% above theirs."}, "in_ωB97M-V": {"dipole_moment_D": 0.09, "mean_polarisability_Å³": 6.39}, "atoms_in_ωB97X-D3(BJ)_Å": "F 0.000 0.000 0.000; C 0.967 -0.495 0.742; F 0.674 -0.378 2.019; C 2.101 -0.994 0.270; C 3.005 -1.748 -0.169; F 4.238 -1.702 -0.569", "run_times": ["ωB97X-D3(BJ) relaxations of a neutral species, with its vibrations, and its single points in four functionals and with spin–orbit coupling, and its ions at that structure, its Hartree–Fock orbitals and its dipole in small fields, in PySCF (6 atoms): 534 s on 4 vCPUs (AMD EPYC).", "ωB97X-D3(BJ) single points of a neutral and its cation, with the neutral's Hartree–Fock orbitals and G0W0 levels, in PySCF (6 atoms): 45 s on 4 vCPUs (AMD EPYC)."]}